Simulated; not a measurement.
{"material": "amorphous MgO on GaN", "family": "amorphous insulators on GaN and silicon carbide", "design": {"channel": "GaN", "host": "Mg", "guest": null, "share": 0.4, "nitrogen": 0}, "what": "one cell of amorphous MgO", "formula": "Mg66O66", "method": "Quenched from the melt with the learned potential PET-MAD, which also gave the vibrations, and relaxed with its cell in r²SCAN (our DFT code). The gap with vibrations is from one snapshot, so its difference from the gap at rest is noisy. A gap is at Γ. It passes over one filled level for every 20 anions, and up to as many empty ones that are spread over fewer than ten atoms. The optical permittivity is from r²SCAN in VASP.", "check_against_measurements": {"summary": "Barriers for holes were compared with 18 photoemission values from three groups, mostly of simple oxides on GaN. A change of insulator within one group's values was 0.63 eV off, against 1.03 eV for predicting no change, but among the metal oxides alone it was hardly better than predicting no change. Barriers for electrons failed the same check (1.6 eV off, no better than no change), and oxynitrides, the interface's own dipole and the other properties are unchecked.", "properties": {"barrier for holes": {"bar": "missed, with an error in a change of 0.63 eV, where 0.5 was allowed and predicting no change gives 1.03", "least_change_taken_as_resolved": "0.65 eV"}}, "failed": {"barrier for electrons": "an error in a change of 1.63 eV, against a bar of 0.50 and 1.60 for predicting no change"}}, "known_limit": "Against 12 measured cases on GaN and SiC, ten of this method's conduction edges were within about 0.8 eV, as often high as low. MgO's was about 3 eV too low, and that of an oxide of Al and Ti 1.5 eV too high. So a change in the barrier for electrons between insulators was no better than predicting none.", "caveats": ["By our own rule, a cell is partly crystallised if its cations' strongest Bragg peak is over half a perfect crystal's. Glassy ones have 0.15 to 0.4 of it, and some lie between.", "The hybrid's gaps of these glasses can miss those of real films by about 2 eV either way. Silica's is 9.9 eV against a measured 8.9 (Afanas'ev and Stesmans, 2000), and MgO's barriers on GaN are 2.3 eV for holes and 0.1 for electrons, against a measured 1.2 and 2.8 (Supardan and colleagues, 2019)."], "quench_ps": 14.1, "partly_crystallised": false, "density_g_cm3": 2.903, "optical_permittivity_zz": 2.882, "gap_ev": {"r2scan": 3.442, "hse06": 4.382, "dielectric_dependent_pbe0": 6.022, "dielectric_dependent_pbe0_with_vibrations": 5.768}, "cations": {"Mg": {"anions_around": 4.576, "median_bond_angstrom": 2.026}}, "largest_force_left_ev_angstrom": 0.016, "structure_from_learned_potential": {"lattice_angstrom": [[11.508, 0.0, 0.0], [0.0, 11.508, 0.0], [0.0, 0.0, 11.508]], "sites_fractional": [["Mg", 0.2684, 0.1355, 0.6867], ["O", 0.9366, 0.342, 0.6464], ["O", 0.1952, 0.17, 0.3083], ["Mg", 0.0212, 0.0381, 0.8046], ["Mg", 0.5635, 0.4866, 0.5735], ["Mg", 0.2619, 0.8845, 0.7264], ["O", 0.2991, 0.0615, 0.0848], ["O", 0.2977, 0.4226, 0.3473], ["Mg", 0.9912, 0.7304, 0.4743], ["O", 0.0792, 0.009, 0.9658], ["Mg", 0.197, 0.9312, 0.068], ["Mg", 0.3785, 0.4469, 0.7427], ["O", 0.8194, 0.5436, 0.8111], ["Mg", 0.6845, 0.4572, 0.3636], ["Mg", 0.8705, 0.0619, 0.5651], ["O", 0.9341, 0.6481, 0.6201], ["Mg", 0.6178, 0.1039, 0.6531], ["Mg", 0.1825, 0.3174, 0.399], ["O", 0.1197, 0.595, 0.4692], ["Mg", 0.4468, 0.185, 0.8122], ["Mg", 0.9302, 0.6424, 0.2014], ["Mg", 0.0242, 0.3251, 0.0725], ["O", 0.7473, 0.2866, 0.8576], ["Mg", 0.2526, 0.7136, 0.1326], ["O", 0.0211, 0.1034, 0.4924], ["O", 0.7287, 0.0512, 0.3284], ["Mg", 0.7695, 0.9614, 0.8358], ["O", 0.6052, 0.0579, 0.8258], ["O", 0.1813, 0.2666, 0.0136], ["O", 0.8944, 0.8944, 0.5334], ["O", 0.2477, 0.2389, 0.5411], ["O", 0.869, 0.0674, 0.7408], ["O", 0.3822, 0.3272, 0.143], ["O", 0.5954, 0.651, 0.6359], ["O", 0.0922, 0.6778, 0.1812], ["Mg", 0.1343, 0.3338, 0.8212], ["O", 0.9881, 0.9723, 0.2211], ["Mg", 0.8335, 0.3335, 0.5112], ["Mg", 0.1997, 0.5969, 0.6222], ["Mg", 0.2686, 0.0937, 0.4438], ["Mg", 0.2581, 0.2051, 0.156], ["O", 0.8034, 0.5549, 0.2801], ["Mg", 0.9907, 0.5201, 0.7835], ["Mg", 0.4066, 0.6857, 0.6671], ["O", 0.7955, 0.0227, 0.0064], ["O", 0.3858, 0.7362, 0.4891], ["O", 0.5912, 0.6642, 0.1387], ["O", 0.5845, 0.432, 0.2191], ["O", 0.9576, 0.2031, 0.1743], ["Mg", 0.5789, 0.951, 0.3626], ["O", 0.5041, 0.282, 0.9331], ["Mg", 0.9549, 0.0619, 0.0775], ["Mg", 0.3733, 0.9838, 0.2163], ["O", 0.851, 0.3998, 0.107], ["Mg", 0.597, 0.7729, 0.758], ["Mg", 0.0859, 0.9491, 0.5541], ["Mg", 0.792, 0.2576, 0.1838], ["O", 0.6426, 0.4783, 0.9777], ["Mg", 0.354, 0.567, 0.4314], ["O", 0.4472, 0.8539, 0.7129], ["O", 0.5292, 0.5491, 0.4073], ["Mg", 0.5488, 0.6227, 0.9622], ["O", 0.2602, 0.5258, 0.0134], ["O", 0.7511, 0.1884, 0.5735], ["Mg", 0.4358, 0.9674, 0.5734], ["O", 0.7427, 0.8653, 0.1785], ["O", 0.3291, 0.0406, 0.8306], ["O", 0.0761, 0.8946, 0.7263], ["Mg", 0.9278, 0.4034, 0.2816], ["Mg", 0.0878, 0.544, 0.0238], ["O", 0.7313, 0.4693, 0.5329], ["O", 0.0178, 0.3629, 0.4285], ["Mg", 0.6067, 0.3846, 0.838], ["Mg", 0.7218, 0.5275, 0.1236], ["O", 0.4467, 0.1329, 0.6473], ["Mg", 0.0686, 0.24, 0.5932], ["O", 0.1257, 0.4652, 0.6971], ["Mg", 0.0786, 0.8084, 0.8835], ["O", 0.8351, 0.6722, 0.0679], ["Mg", 0.7377, 0.7195, 0.2746], ["Mg", 0.7233, 0.864, 0.5475], ["Mg", 0.5496, 0.7021, 0.4763], ["Mg", 0.0739, 0.8335, 0.2717], ["Mg", 0.2749, 0.4578, 0.1721], ["O", 0.086, 0.448, 0.1899], ["O", 0.8996, 0.836, 0.8841], ["O", 0.6566, 0.1954, 0.1119], ["O", 0.6608, 0.7973, 0.4026], ["Mg", 0.1469, 0.5672, 0.3078], ["O", 0.2474, 0.7141, 0.7304], ["O", 0.326, 0.6129, 0.2476], ["O", 0.0076, 0.4093, 0.9217], ["Mg", 0.0297, 0.1203, 0.3119], ["Mg", 0.8453, 0.9211, 0.3124], ["O", 0.5276, 0.2739, 0.4295], ["Mg", 0.6744, 0.1888, 0.4137], ["Mg", 0.4533, 0.3499, 0.3038], ["Mg", 0.2179, 0.1171, 0.9358], ["O", 0.5215, 0.3681, 0.6885], ["Mg", 0.8246, 0.4166, 0.9355], ["Mg", 0.4958, 0.5794, 0.2405], ["O", 0.4329, 0.5857, 0.8374], ["Mg", 0.0176, 0.4806, 0.5548], ["O", 0.7429, 0.8358, 0.7138], ["O", 0.0439, 0.6432, 0.893], ["O", 0.3069, 0.3049, 0.8079], ["O", 0.913, 0.7611, 0.3219], ["O", 0.3608, 0.5267, 0.5966], ["O", 0.785, 0.3109, 0.3467], ["O", 0.2551, 0.99, 0.586], ["O", 0.6037, 0.9839, 0.5349], ["Mg", 0.4276, 0.2776, 0.5637], ["Mg", 0.3369, 0.3496, 0.9725], ["Mg", 0.5578, 0.3335, 0.0836], ["O", 0.1222, 0.8391, 0.4335], ["Mg", 0.7732, 0.5862, 0.6507], ["O", 0.3932, 0.9835, 0.3908], ["O", 0.5698, 0.8031, 0.9282], ["Mg", 0.8356, 0.2356, 0.7292], ["Mg", 0.2883, 0.8383, 0.3988], ["Mg", 0.8378, 0.8486, 0.045], ["O", 0.1118, 0.1733, 0.7549], ["O", 0.2465, 0.8631, 0.2209], ["O", 0.532, 0.9532, 0.1877], ["Mg", 0.9148, 0.8155, 0.6971], ["Mg", 0.5918, 0.8252, 0.0985], ["O", 0.2295, 0.7908, 0.9776], ["Mg", 0.474, 0.9429, 0.8584], ["Mg", 0.6827, 0.0335, 0.1603], ["Mg", 0.2764, 0.649, 0.8864], ["Mg", 0.8736, 0.6689, 0.9079], ["Mg", 0.6761, 0.1611, 0.9465]]}, "structure_after_r2scan": {"lattice_angstrom": [[11.354, 0.287, -0.167], [0.287, 11.762, 0.034], [-0.167, 0.034, 11.405]], "sites_fractional": [["Mg", 0.2685, 0.135, 0.6892], ["O", 0.944, 0.3383, 0.65], ["O", 0.1944, 0.1709, 0.3082], ["Mg", 0.0201, 0.0378, 0.7994], ["Mg", 0.5627, 0.4855, 0.5793], ["Mg", 0.263, 0.882, 0.7211], ["O", 0.2948, 0.0568, 0.0883], ["O", 0.291, 0.4255, 0.3494], ["Mg", 0.9941, 0.7278, 0.475], ["O", 0.0785, 0.0069, 0.9628], ["Mg", 0.1999, 0.929, 0.0674], ["Mg", 0.3689, 0.4445, 0.7432], ["O", 0.8212, 0.5536, 0.8113], ["Mg", 0.6864, 0.463, 0.3637], ["Mg", 0.858, 0.0612, 0.5547], ["O", 0.935, 0.6504, 0.6218], ["Mg", 0.6195, 0.1136, 0.6512], ["Mg", 0.1792, 0.3184, 0.3946], ["O", 0.1146, 0.591, 0.4662], ["Mg", 0.4491, 0.1817, 0.8163], ["Mg", 0.9343, 0.6404, 0.2024], ["Mg", 0.0227, 0.3259, 0.0705], ["O", 0.7517, 0.2874, 0.8601], ["Mg", 0.2533, 0.7149, 0.1372], ["O", 0.0108, 0.101, 0.4863], ["O", 0.7315, 0.05, 0.3366], ["Mg", 0.7706, 0.9626, 0.8352], ["O", 0.6047, 0.0625, 0.8272], ["O", 0.1793, 0.2625, 0.0101], ["O", 0.8931, 0.8952, 0.5289], ["O", 0.2405, 0.2387, 0.5412], ["O", 0.862, 0.0664, 0.7356], ["O", 0.3806, 0.3196, 0.1462], ["O", 0.5955, 0.6484, 0.6409], ["O", 0.0951, 0.6779, 0.1814], ["Mg", 0.1265, 0.3312, 0.8133], ["O", 0.9871, 0.9684, 0.2203], ["Mg", 0.838, 0.334, 0.5095], ["Mg", 0.1987, 0.6014, 0.6196], ["Mg", 0.275, 0.0984, 0.4461], ["Mg", 0.2594, 0.2017, 0.1554], ["O", 0.8057, 0.5564, 0.2819], ["Mg", 0.9944, 0.5307, 0.7831], ["Mg", 0.4087, 0.6808, 0.6725], ["O", 0.794, 0.0214, 0.0078], ["O", 0.3825, 0.7305, 0.4895], ["O", 0.5901, 0.6669, 0.14], ["O", 0.5808, 0.4331, 0.2191], ["O", 0.9614, 0.1987, 0.1653], ["Mg", 0.5805, 0.956, 0.367], ["O", 0.5045, 0.2836, 0.9349], ["Mg", 0.9541, 0.0591, 0.0735], ["Mg", 0.3716, 0.9787, 0.2213], ["O", 0.8513, 0.4009, 0.1071], ["Mg", 0.603, 0.7723, 0.7578], ["Mg", 0.0811, 0.9497, 0.5503], ["Mg", 0.7973, 0.2612, 0.1802], ["O", 0.6451, 0.4828, 0.974], ["Mg", 0.3553, 0.5687, 0.4306], ["O", 0.4486, 0.8535, 0.7111], ["O", 0.5312, 0.5495, 0.4089], ["Mg", 0.5474, 0.6255, 0.9595], ["O", 0.2589, 0.5108, 0.0051], ["O", 0.7494, 0.198, 0.5701], ["Mg", 0.4421, 0.9719, 0.5797], ["O", 0.744, 0.8658, 0.1822], ["O", 0.3324, 0.0417, 0.8332], ["O", 0.0757, 0.8959, 0.7239], ["Mg", 0.9234, 0.4112, 0.2804], ["Mg", 0.0868, 0.5393, 0.0211], ["O", 0.7341, 0.4695, 0.535], ["O", 0.0137, 0.3632, 0.4289], ["Mg", 0.6014, 0.3837, 0.8426], ["Mg", 0.7237, 0.5315, 0.1215], ["O", 0.4439, 0.1347, 0.6469], ["Mg", 0.0652, 0.2301, 0.5848], ["O", 0.1326, 0.4729, 0.7005], ["Mg", 0.081, 0.8105, 0.8841], ["O", 0.8361, 0.6732, 0.0667], ["Mg", 0.7405, 0.7228, 0.2794], ["Mg", 0.7247, 0.8636, 0.549], ["Mg", 0.5489, 0.7001, 0.4783], ["Mg", 0.0754, 0.8277, 0.2723], ["Mg", 0.2755, 0.4551, 0.168], ["O", 0.0832, 0.4512, 0.1877], ["O", 0.9032, 0.8391, 0.889], ["O", 0.6611, 0.1953, 0.1161], ["O", 0.6562, 0.7961, 0.4075], ["Mg", 0.1521, 0.5621, 0.3067], ["O", 0.246, 0.7165, 0.7281], ["O", 0.3279, 0.6042, 0.2429], ["O", 0.0068, 0.4151, 0.9194], ["Mg", 0.0302, 0.1159, 0.3071], ["Mg", 0.8508, 0.9195, 0.3195], ["O", 0.5172, 0.264, 0.4289], ["Mg", 0.6747, 0.1961, 0.4067], ["Mg", 0.4506, 0.354, 0.3058], ["Mg", 0.2135, 0.114, 0.9348], ["O", 0.5199, 0.3654, 0.689], ["Mg", 0.8229, 0.4243, 0.9304], ["Mg", 0.498, 0.5813, 0.2391], ["O", 0.429, 0.5829, 0.8372], ["Mg", 0.0228, 0.4766, 0.5561], ["O", 0.7459, 0.8344, 0.7153], ["O", 0.0511, 0.647, 0.8923], ["O", 0.304, 0.3001, 0.8024], ["O", 0.9143, 0.7581, 0.3217], ["O", 0.3624, 0.5271, 0.5961], ["O", 0.7839, 0.3138, 0.3435], ["O", 0.2534, 0.9922, 0.5836], ["O", 0.6102, 0.9892, 0.5409], ["Mg", 0.4211, 0.28, 0.566], ["Mg", 0.3301, 0.3435, 0.9703], ["Mg", 0.5546, 0.3301, 0.0892], ["O", 0.1215, 0.835, 0.4375], ["Mg", 0.7736, 0.5883, 0.6486], ["O", 0.3961, 0.9809, 0.3961], ["O", 0.5734, 0.8029, 0.9279], ["Mg", 0.8372, 0.2365, 0.7275], ["Mg", 0.2879, 0.8451, 0.4085], ["Mg", 0.8422, 0.8501, 0.0512], ["O", 0.1088, 0.1686, 0.7546], ["O", 0.249, 0.8603, 0.2255], ["O", 0.5327, 0.9568, 0.1894], ["Mg", 0.9188, 0.816, 0.6953], ["Mg", 0.5925, 0.8265, 0.1008], ["O", 0.233, 0.7871, 0.9809], ["Mg", 0.4791, 0.9444, 0.8563], ["Mg", 0.6831, 0.0341, 0.1639], ["Mg", 0.2664, 0.6423, 0.8852], ["Mg", 0.8745, 0.6766, 0.9065], ["Mg", 0.6812, 0.1628, 0.9481]]}, "run_times": ["r²SCAN and HSE06 on the channel's crystal in our DFT code (4 atoms): 11 s on 16 vCPUs (Intel Xeon).", "melt, quench and vibrations of the glass with PET-MAD, 6 runs (132 atoms): 2,167 to 2,276 s each on 4 vCPUs (AMD EPYC).", "r²SCAN relaxation of the glass in our DFT code, 6 runs (132 atoms): 111 to 925 s each on 16 vCPUs (AMD EPYC, Intel Xeon).", "levels of the glass in our DFT code, once with HSE06 and twice with dielectric-dependent PBE0, 6 runs (132 atoms): 323 to 548 s each on 16 vCPUs (AMD EPYC).", "melt and quench of the insulator on the channel with PET-MAD, 10 runs (315 atoms): 756 to 2,116 s each on 16 vCPUs (AMD EPYC, Intel Xeon).", "r²SCAN relaxation of the stack in our DFT code, 10 runs (405 atoms): 213 to 817 s each on 16 vCPUs (AMD EPYC, Intel Xeon)."]}